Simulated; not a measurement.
{"formula": "PbCuAsS3", "space_group": "Pmn2_1", "property": "a calculation that gave no result", "of": "relaxed structure and ground state", "method": {"name": "r²SCAN", "program": "ABINIT 10.8.3", "in_general": "The crystal is relaxed with density functional theory in ABINIT, a plane-wave PAW code, using r²SCAN, a meta-GGA functional, with spin. DFT starts from a learned potential's guess (PET-MAD or PET-OMat) where that lies near the starting structure, and from the starting structure too where the guess goes far. A few collinear magnetic orders are tried wherever a moment survives, and the relaxation keeps the starting symmetry unless such an order lowers it. All this is at 0 K, for perfectly ordered crystals, without zero-point energy, spin–orbit coupling, a Hubbard U or long-range dispersion forces. ABINIT's PAW files are the JTH set, which was made with PBE. In our tests ABINIT's formation energies differed from those of another code, our DFT code, by 7 meV per atom in the median, but by 40 to 70 in some oxides, oxysalts, nitrides and fluorides."}, "notes": ["Its times may leave out other runs that it had begun."], "structure": {"relaxed_in": null, "starting_structure": "a measured one from the Crystallography Open Database", "before_relaxation": {"space_group": "Pmn2_1", "cell": {"a": 7.634, "b": 8.076, "c": 8.737}, "sites": [["Pb", "2a", 0, 0.0537, 0], ["Pb", "2a", 0, 0.421, 0.3134], ["Cu", "4b", 0.2411, 0.2257, 0.7348], ["As", "2a", 0, 0.0041, 0.4646], ["As", "2a", 0, 0.5632, 0.8809], ["S", "2a", 0, 0.2515, 0.5863], ["S", "2a", 0, 0.722, 0.0997], ["S", "4b", 0.2247, 0.0587, 0.3013], ["S", "4b", 0.2294, 0.3958, 0.9507]]}}, "notes_on_the_results": {"notes": ["It stopped with an error."]}, "run_times": {"this_calculation": ["The learned potential PET-MAD, first guess at the structure, which DFT may not use (24 atoms): 19 s on 4 vCPUs (AMD EPYC).", "ABINIT, r²SCAN single point, 2 runs (24 atoms): 15 min (36 k-points) and 19 min (8 k-points, spin-polarised, light settings) on 16 vCPUs (AMD EPYC).", "The learned potential PET-OMat, finite-difference Hessian to precondition DFT's relaxation (24 atoms): 11 s on 4 vCPUs (AMD EPYC).", "ABINIT, r²SCAN relaxation (24 atoms, 8 k-points, 3 steps): 26 min on 16 vCPUs (AMD EPYC).", "ABINIT, r²SCAN single point with band energies, unfinished, 2 runs (24 atoms): 8.7 min (3×3×3 k-mesh) and 15 min (36 k-points) on 16 vCPUs (AMD EPYC).", "Together these used 22 vCPU-hours."]}}